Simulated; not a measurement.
{"material": "amorphous SiO₂/largely crystalline HfO₂ with an oxide layer of 75% Sr and 25% Sn", "family": "dipole layers between amorphous silica and largely crystalline hafnia", "design": {"dopant": "Sr", "codopant": "Sn", "share": 25}, "added_cations_1e14_per_cm2": {"Sn": 1.81, "Sr": 5.44}, "method": "Learned potentials made this structure. NEP89 quenched the two films, and PET-MAD relaxed them, and then, with every mass set to 25 u, melted the middle of the stack at 5000 K, held it at 3200 K for 4.5 ps, cooled it to 1400 K in 9 ps and then to 100 K, and relaxed it. r²SCAN at 500 eV (PAW, Γ point, dipole correction) then relaxed it for up to 12 steps, towards 0.12 eV/Å. Atoms tagged 0 stayed where the potentials put them, and those tagged 2 moved as one body. The undoped stacks' and crystalline oxides' values were calculated beforehand in the DFT code, with the same PAW files. A threshold shift is the vacuum step of a blank, which is the same stack with a layer of HfO₂, less this stack's.", "check_against_measurements": "This method missed its check: for six elements, differences between mean shifts were 0.32 V off, where 0.25 was allowed and predicting no change gives 0.44. That supports a large change's direction, and not its size. The other quantities are unchecked. No measured shift was compared for Sn. Measured with Sr alone, in other stacks: the most negative of five caps of unknown dose (Kirsch et al., Applied Physics Letters, 2008), whose shifts were 0.25 to 0.6 V in size (Sivasubramani et al., VLSI Symposium 2007).", "limits": "There is no silicon channel, gate metal or fixed charge, and the layer was put at the interface by hand. The potentials have no explicit long-range electrostatics. PET-MAD's energies favour large dipoles more than r²SCAN's do, so it probably exaggerates differences between layers. The slab's free faces can set its gap. The melt's height is fixed by an assumed volume for each oxide, which the added thickness mostly repeats.", "note": "This is one small glass. Its step scatters from glass to glass by 0.6 to 1.2 V, depending on the layer, so only the mean of many is a prediction. A state's shares are as the DFT code divides it among the atoms, and another division would give other shares.", "zero_of_the_shifts": "The blank only adds HfO₂ to HfO₂, which should shift nothing, yet its vacuum step lies 0.26 ± 0.05 V from that of the stack with no layer, for an unknown cause. So the zero of these shifts is unsure by about that much, and those from the blank were mostly more negative than the measured ones.", "threshold_shift_of_all_cells_V": {"mean": -0.89, "standard_error": 0.088, "cells": 121, "mean_from_the_stack_with_no_layer": -0.623}, "r2SCAN": {"vacuum_step_hafnia_less_silica_eV": 0.153, "slab_gap_eV": 3.642, "highest_filled_state_shares": {"Si": 0.0, "O": 0.95, "Hf": 0.04, "Sr": 0.0, "Sn": 0.0}, "lowest_empty_state_shares": {"Si": 0.06, "O": 0.61, "Hf": 0.05, "Sr": 0.04, "Sn": 0.23}, "threshold_shift_V": -2.458, "largest_force_left_eV_per_angstrom": 0.16, "dopants": {"Sn": {"effective_coordination_number": 4.73, "oxygen_bond_angstrom": 2.01, "share_of_its_oxygens_on_Si": 0.4, "share_of_its_oxygens_on_Hf": 0.7}, "Sr": {"effective_coordination_number": 5.03, "oxygen_bond_angstrom": 2.501, "share_of_its_oxygens_on_Si": 0.57, "share_of_its_oxygens_on_Hf": 0.5}}, "Si_O_Si_bridges": 41, "oxygens_on_one_Si": 14, "O_O_bonds": 0}, "structure_from_the_learned_potentials": {"cell_angstrom": [10.5, 10.5, 29.0], "elements": "Si O Si Si Si O O Si O O Si O O O O O Si O Si O O O O Si O Si Si O O O O Si O O O Si Si Si O O O Si Si Si Si O Si O O O O O O Si O O Si O O O O O O O O O Si O O Si O O Hf Hf O O O O Hf O Hf O O O O O O O Hf O O O O Hf Hf O O O Hf Hf O O Hf Hf O O O Hf O O O O O O O Hf Hf O Hf O O O O O O O O Hf O Hf O Hf Hf O O Hf O Hf O Hf O Hf Hf O Sr O O Sr Sr O Sr Sr O O Sr O O O Sn O Sn O", "tags": "000101000001100001110101011000110100001110110110101011000011010011101011212221211122111211212222122122212211221122212211112211121211211221221111111111111111111111", "positions_angstrom": [[4.517, 4.554, 6.071], [3.075, 4.313, 6.764], [4.161, 9.939, 6.088], [6.066, 7.376, 10.668], [8.043, 7.101, 6.154], [4.242, 0.856, 10.132], [4.951, 3.144, 5.415], [3.866, 0.668, 8.569], [1.1, 3.578, 8.431], [8.564, 9.489, 8.52], [5.426, 1.963, 6.432], [9.947, 8.115, 10.364], [2.607, 4.379, 13.089], [9.339, 2.092, 8.159], [1.422, 2.11, 6.324], [8.844, 5.83, 5.557], [1.598, 0.598, 6.904], [5.39, 2.794, 14.567], [3.526, 0.885, 11.63], [7.296, 8.272, 10.306], [9.036, 8.365, 6.216], [5.34, 9.672, 16.877], [6.899, 2.22, 6.997], [7.67, 6.271, 12.958], [2.257, 0.732, 8.383], [5.75, 2.318, 13.087], [8.686, 9.146, 10.12], [7.51, 6.721, 7.651], [4.508, 1.939, 7.786], [8.569, 0.456, 6.262], [0.346, 5.747, 11.157], [0.544, 7.371, 11.272], [5.689, 4.797, 7.178], [2.851, 9.917, 11.756], [2.621, 10.382, 5.869], [6.006, 6.187, 7.95], [9.541, 4.578, 6.273], [8.461, 1.982, 6.778], [5.763, 6.166, 9.553], [4.652, 8.161, 10.741], [0.561, 7.84, 12.838], [9.264, 9.726, 7.052], [9.822, 8.019, 13.934], [5.952, 8.74, 15.649], [1.624, 3.633, 6.878], [2.362, 2.024, 11.783], [1.768, 3.032, 12.962], [5.227, 0.574, 5.617], [4.615, 1.064, 12.792], [0.638, 4.596, 6.014], [8.509, 7.66, 12.979], [5.017, 7.252, 7.229], [1.755, 2.384, 14.461], [3.25, 8.371, 11.554], [9.304, 4.631, 7.906], [4.519, 5.859, 5.08], [5.155, 7.275, 5.603], [0.322, 10.137, 7.097], [9.96, 6.776, 14.999], [3.417, 7.578, 12.926], [6.736, 7.377, 5.219], [7.247, 5.872, 14.438], [4.384, 8.617, 5.182], [4.37, 9.854, 7.728], [8.697, 10.452, 10.971], [9.55, 3.578, 10.325], [9.937, 4.511, 11.656], [8.979, 3.137, 5.756], [4.924, 7.48, 15.339], [10.008, 3.449, 8.791], [5.536, 3.288, 11.797], [6.312, 6.504, 12.028], [3.643, 2.847, 22.4], [1.868, 6.463, 19.711], [8.886, 1.436, 21.914], [3.645, 1.475, 23.874], [1.896, 3.965, 22.098], [3.643, 2.331, 20.204], [0.144, 2.85, 22.395], [5.492, 2.346, 18.179], [5.499, 1.273, 19.881], [2.059, 7.594, 18.109], [5.391, 1.436, 21.914], [3.641, 6.734, 23.845], [0.095, 2.535, 20.274], [7.097, 2.632, 20.275], [7.194, 0.095, 20.095], [1.898, 9.221, 22.086], [5.316, 6.328, 19.769], [3.605, 7.795, 20.185], [7.143, 4.295, 23.918], [1.927, 4.916, 18.267], [3.64, 4.292, 23.92], [0.146, 8.105, 22.366], [5.391, 5.443, 23.484], [8.892, 3.962, 22.103], [6.228, 9.742, 14.467], [3.649, 9.531, 23.904], [8.896, 0.18, 23.492], [3.02, 7.646, 14.884], [5.391, 3.963, 22.108], [0.145, 4.295, 23.913], [7.146, 8.101, 22.37], [3.539, 3.717, 18.604], [0.142, 6.735, 23.838], [5.389, 6.69, 21.892], [0.16, 7.762, 20.245], [8.978, 6.645, 19.796], [5.4, 9.219, 22.089], [1.895, 6.694, 21.888], [0.025, 0.046, 19.594], [7.295, 8.108, 16.36], [7.14, 1.477, 23.875], [0.147, 9.532, 23.904], [0.145, 1.476, 23.865], [8.859, 1.127, 19.639], [3.647, 8.102, 22.368], [7.14, 6.735, 23.846], [7.021, 3.777, 18.493], [3.594, 5.22, 20.088], [9.843, 9.393, 14.711], [9.183, 7.089, 17.862], [8.887, 6.691, 21.888], [7.15, 9.532, 23.909], [8.832, 2.718, 18.303], [7.57, 4.739, 16.821], [2.528, 10.383, 18.561], [1.895, 5.443, 23.476], [10.423, 5.24, 19.745], [7.14, 2.848, 22.401], [1.744, 2.416, 18.309], [6.818, 9.201, 18.558], [8.893, 5.442, 23.479], [5.216, 4.861, 18.236], [5.014, 9.978, 19.27], [5.398, 0.18, 23.493], [1.899, 1.438, 21.912], [0.189, 3.716, 18.469], [8.896, 9.22, 22.087], [1.899, 0.181, 23.49], [7.24, 7.904, 20.135], [1.676, 1.118, 19.824], [3.659, 8.829, 18.138], [2.564, 5.885, 15.48], [7.512, 1.896, 10.691], [7.271, 5.354, 19.724], [2.062, 7.625, 10.709], [3.999, 1.085, 15.658], [0.19, 9.128, 17.535], [8.545, 5.068, 12.242], [5.267, 4.931, 15.687], [8.161, 0.565, 14.833], [5.378, 7.564, 18.257], [0.045, 4.013, 16.442], [4.081, 5.039, 11.46], [8.389, 10.348, 17.916], [3.47, 3.409, 16.539], [2.768, 9.184, 16.045], [8.384, 6.389, 16.158], [7.256, 1.752, 12.989], [1.824, 4.078, 15.679], [0.209, 3.445, 12.576]]}, "structure_after_r2SCAN": {"cell_angstrom": [10.5, 10.5, 29.0], "elements": "Si O Si Si Si O O Si O O Si O O O O O Si O Si O O O O Si O Si Si O O O O Si O O O Si Si Si O O O Si Si Si Si O Si O O O O O O Si O O Si O O O O O O O O O Si O O Si O O Hf Hf O O O O Hf O Hf O O O O O O O Hf O O O O Hf Hf O O O Hf Hf O O Hf Hf O O O Hf O O O O O O O Hf Hf O Hf O O O O O O O O Hf O Hf O Hf Hf O O Hf O Hf O Hf O Hf Hf O Sr O O Sr Sr O Sr Sr O O Sr O O O Sn O Sn O", "tags": "000101000001100001110101011000110100001110110110101011000011010011101011212221211122111211212222122122212211221122212211112211121211211221221111111111111111111111", "positions_angstrom": [[4.517, 4.554, 6.071], [3.075, 4.313, 6.764], [4.161, 9.939, 6.088], [5.959, 7.313, 10.671], [8.043, 7.101, 6.154], [4.178, 0.77, 10.145], [4.951, 3.144, 5.415], [3.866, 0.668, 8.569], [1.1, 3.578, 8.431], [8.564, 9.489, 8.52], [5.426, 1.963, 6.432], [9.663, 8.013, 10.595], [2.626, 4.204, 12.842], [9.339, 2.092, 8.159], [1.422, 2.11, 6.324], [8.844, 5.83, 5.557], [1.598, 0.598, 6.904], [5.191, 2.285, 14.915], [3.47, 0.749, 11.645], [7.096, 8.322, 10.278], [9.036, 8.365, 6.216], [4.676, 8.813, 16.895], [6.899, 2.22, 6.997], [7.482, 5.957, 12.994], [2.257, 0.732, 8.383], [5.717, 1.99, 13.436], [8.539, 9.127, 10.131], [7.51, 6.721, 7.651], [4.508, 1.939, 7.786], [8.569, 0.456, 6.262], [0.302, 5.743, 11.235], [0.355, 7.36, 11.446], [5.689, 4.797, 7.178], [2.883, 9.769, 11.893], [2.621, 10.382, 5.869], [6.006, 6.187, 7.95], [9.541, 4.578, 6.273], [8.461, 1.982, 6.778], [5.762, 6.1, 9.536], [4.486, 7.968, 10.727], [0.349, 7.547, 13.127], [9.264, 9.726, 7.052], [9.524, 7.666, 14.208], [5.295, 8.087, 15.554], [1.624, 3.633, 6.878], [2.26, 1.839, 11.714], [1.73, 2.905, 12.881], [5.227, 0.574, 5.617], [4.526, 0.972, 12.814], [0.638, 4.596, 6.014], [8.282, 7.352, 13.178], [5.017, 7.252, 7.229], [1.626, 2.172, 14.314], [3.106, 8.212, 11.577], [9.304, 4.631, 7.906], [4.519, 5.859, 5.08], [5.155, 7.275, 5.603], [0.322, 10.137, 7.097], [9.547, 6.401, 15.274], [3.17, 7.214, 12.806], [6.736, 7.377, 5.219], [6.946, 5.335, 14.363], [4.384, 8.617, 5.182], [4.37, 9.854, 7.728], [8.643, 10.427, 10.968], [9.599, 3.601, 10.312], [9.936, 4.486, 11.667], [8.979, 3.137, 5.756], [4.349, 6.813, 15.132], [10.008, 3.449, 8.791], [5.814, 3.154, 12.289], [6.244, 6.364, 11.977], [3.005, 1.802, 22.373], [1.241, 5.49, 19.654], [8.248, 0.392, 21.888], [3.007, 0.43, 23.847], [1.258, 2.92, 22.071], [3.028, 1.283, 20.183], [-0.494, 1.806, 22.368], [4.875, 1.376, 18.167], [4.897, 0.234, 19.849], [1.442, 6.622, 18.079], [4.754, 0.392, 21.887], [3.003, 5.69, 23.818], [-0.553, 1.584, 20.21], [6.502, 1.619, 20.2], [6.604, -0.941, 20.063], [1.26, 8.177, 22.059], [4.697, 5.389, 19.743], [3.006, 6.765, 20.126], [6.506, 3.251, 23.891], [1.336, 3.94, 18.135], [3.002, 3.248, 23.893], [-0.491, 7.06, 22.339], [4.754, 4.398, 23.457], [8.254, 2.917, 22.076], [5.535, 9.291, 14.559], [3.011, 8.486, 23.877], [8.258, -0.864, 23.465], [2.405, 6.904, 14.66], [4.753, 2.918, 22.081], [-0.492, 3.251, 23.886], [6.508, 7.057, 22.343], [2.986, 2.713, 18.628], [-0.495, 5.69, 23.811], [4.751, 5.645, 21.865], [-0.457, 6.726, 20.237], [8.306, 5.686, 19.8], [4.763, 8.175, 22.062], [1.258, 5.65, 21.861], [-0.629, -0.902, 19.568], [6.68, 7.462, 16.192], [6.503, 0.432, 23.848], [-0.49, 8.488, 23.877], [-0.492, 0.431, 23.838], [8.203, 0.172, 19.595], [3.01, 7.058, 22.341], [6.503, 5.691, 23.82], [6.434, 2.86, 18.455], [2.944, 4.209, 20.045], [9.496, 9.017, 15.008], [8.246, 6.598, 17.987], [8.25, 5.647, 21.862], [6.512, 8.487, 23.882], [8.202, 1.759, 18.157], [7.049, 4.127, 16.918], [1.885, 9.344, 18.627], [1.257, 4.398, 23.45], [9.724, 4.31, 19.47], [6.503, 1.804, 22.374], [1.16, 1.438, 18.267], [6.257, 8.185, 18.49], [8.255, 4.398, 23.452], [4.649, 3.899, 18.276], [4.432, 8.93, 19.266], [4.761, -0.864, 23.466], [1.261, 0.394, 21.886], [-0.449, 2.693, 18.373], [8.258, 8.175, 22.06], [1.261, -0.864, 23.463], [6.505, 6.874, 20.142], [1.043, 0.148, 19.804], [3.061, 7.871, 18.079], [2.064, 5.156, 15.406], [7.989, 2.001, 11.536], [6.679, 4.339, 19.76], [1.754, 7.806, 10.752], [3.701, 0.463, 15.586], [-0.322, 8.255, 17.52], [8.473, 4.874, 12.228], [4.691, 4.414, 15.837], [7.604, -0.054, 15.451], [4.788, 6.552, 18.127], [-0.536, 3.086, 16.36], [4.319, 4.722, 11.493], [7.71, 9.531, 17.854], [2.995, 2.615, 16.581], [2.151, 8.234, 16.006], [7.824, 5.781, 16.184], [7.146, 1.257, 13.51], [1.325, 3.417, 15.932], [0.15, 3.367, 12.557]]}, "run_times": ["melt and quench of 2 cells with the learned potential PET-MAD, 64 runs (162 atoms): 2,131 to 4,715 s each on 4 vCPUs (AMD EPYC, Intel Xeon).", "r²SCAN relaxation, 127 runs (162 atoms): 116 to 2,075 s each on 16 vCPUs (AMD EPYC, Intel Xeon).", "HSE06 single point, 3 runs (162 atoms): 518 to 958 s each on 16 vCPUs (AMD EPYC)."]}